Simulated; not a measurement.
{"formula": "Rb2WBr2Cl4", "space_group": "I4/mmm", "property": "orbital make-up of the electronic states", "method": {"name": "r²SCAN+U+rVV10 (U = 3 eV on W), with Löwdin's projections of the states", "program": "our DFT code", "known_error": "In our tests on eleven compounds of Cr to Ni, VASP's U, which acts on other orbitals than our DFT code's, gave the d states 1 to 9 points more of the valence edge, in one made the lowest empty state another band's, and moved the d states' centre up by up to 0.4 eV and the anion's p down by up to 0.6 in the five where those were compared, while another choice of orbitals often changes a share by 10 to 60% of itself."}, "notes": ["Our DFT code projects the states on free atoms' orbitals, made orthogonal by Löwdin's method, and our own script averages over energy, so counts and shares are approximate.", "A shell's centre is the mean energy of the middle 80% of its filled states, over all its element's atoms, and its marks are the means around their 10% and 90% points. Its count includes its share of the bonds, so a formally empty shell has one too.", "Energies are from the valence-band top, and states are counted down to −17 eV. A shell may have gaps between its marks, so its centre is a mean and needn't be a level. Weight in a distant band can pull a mark far out, and the centre too.", "The U lowers the filled states of the shell that it acts on and raises the empty ones, so these figures depend on its size.", "The shares of the highest filled and the lowest empty state are means over any states that are degenerate with them. Those within 0.3 eV can differ, since a flatter band nearby can outweigh that state.", "The rest of the states lies in shells that aren't named, such as most elements' outer s, or in no orbital, as between the atoms. Most metals' empty p shells aren't projected on, so their neighbours' counts and shares take in part of that weight.", "These states are calculated without spin–orbit coupling, which would split Br 4p, Rb 4p and W 5d.", "The remaining notes are on the crystal's structure and ground state.", "The magnetic orders were compared without spin–orbit coupling, which is strong on W, and can change which is lowest.", "r²SCAN+U+rVV10 can choose the wrong magnetic order, or give one to a crystal that really has none."], "caution": "The crystal's structure or ground state is in some doubt; see the notes after the results.", "structure": {"cell": {"a": 7.047, "c": 10.506}, "sites": [["Rb", "4d", 0, 0.5, 0.25], ["W", "2a", 0, 0, 0], ["Br", "4e", 0, 0, 0.2462], ["Cl", "8h", 0.2389, 0.2389, 0]], "relaxed_in": "r²SCAN+U+rVV10 (U = 3 eV on W)", "starting_structure": "a calculated one from the Alexandria database"}, "values": {"filled_shells": {"Rb 4p": {"electrons_per_atom": 6.0, "centre_eV": -9.48, "lower_mark_eV": -9.5, "upper_mark_eV": -9.4}, "W 5d": {"electrons_per_atom": 4.2, "centre_eV": null, "lower_mark_eV": null, "upper_mark_eV": -0.1}, "Br 4p": {"electrons_per_atom": 5.5, "centre_eV": -1.64, "lower_mark_eV": -3.5, "upper_mark_eV": -0.6}, "Cl 3p": {"electrons_per_atom": 5.5, "centre_eV": -2.57, "lower_mark_eV": -4.3, "upper_mark_eV": -1.1}}, "shares_within_0.3_eV_of_the_valence_band_top_percent": {"W 5d": 41, "Br 4p": 32, "Cl 3p": 24, "the rest": 3}, "shares_within_0.3_eV_of_the_conduction_band_bottom_percent": {"W 5d": 74, "Cl 3p": 22, "the rest": 4}, "shares_of_the_highest_filled_state_percent": {"W 5d": 38, "Br 4p": 37, "Cl 3p": 23, "the rest": 1}, "shares_of_the_lowest_empty_state_percent": {"W 5d": 76, "Cl 3p": 19, "the rest": 5}}, "ground_state": {"method": "r²SCAN+U+rVV10", "program": "our DFT code", "energy_above_hull_meV_per_atom": 0, "magnetic_order": "antiferromagnetic"}, "notes_on_the_results": {"notes": ["Part of W 5d lies far down, among the s bands, which pull its lower mark down to −8.0 eV, and can pull its centre too, which comes out at −3.26 eV, so neither is given as a value.", "The highest energy at which Rb 4p holds most of the states is −9.42 eV, and the next band begins 4.20 eV above that.", "The remaining notes are on the crystal's structure and ground state.", "The electrons with a U may settle in several states, and this is the lowest that a search found in this cell.", "The gap in r²SCAN+U+rVV10 may be too narrow, but a U on Mo or W can also open a gap in a crystal that is really a metal."]}, "run_times": {"this_property": ["Our DFT code, r²SCAN+U+rVV10 single point with density of states (18 atoms, 48 k-points, 384-point k-mesh for the density of states, spin-polarised): 23 s on 16 vCPUs (AMD EPYC)."]}}